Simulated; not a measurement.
{"formula": "Cu2C4N2H3SCl", "space_group": "P-1", "property": "band gap under pressure", "method": {"name": "r²SCAN+rVV10, from cells of slightly less and more volume with the shape and atoms relaxed, at 0 K", "program": "dft", "known_error": "In our tests of r²SCAN on nine mostly stiff crystals without moments, the gap's dE/d ln V was on average 1.0 eV from the measured one and its dE/dP 7 meV per GPa, though a soft crystal's error per GPa can be many times that."}, "notes": ["The remaining notes are on the crystal's structure and ground state.", "r²SCAN binds monovalent Cu in halides too weakly against divalent Cu and the metal, by 0.3 to 0.5 eV for each Cu atom in our tests against measurement. So it makes the real CuCl, CuBr and CuI unstable, and halides with less Cu too stable.", "r²SCAN+rVV10 puts Cu's and Ag's filled d levels too high, so such a compound's gap is typically 0.6 to 1.1 eV too narrow, and can close."], "caution": "Some of these results are doubtful; see the notes after them.", "structure": {"cell": {"a": 3.779, "b": 8.018, "c": 10.191, "alpha": 96.66, "beta": 92.84, "gamma": 95.11}, "sites": [["Cu", "2i", 0.0455, 0.429, 0.3782], ["Cu", "2i", 0.3607, 0.8982, 0.6091], ["C", "2i", 0.0073, 0.2432, 0.9082], ["C", "2i", 0.0787, 0.6284, 0.1634], ["C", "2i", 0.1319, 0.2346, 0.6496], ["C", "2i", 0.1678, 0.112, 0.8422], ["N", "2i", 0.0144, 0.6308, 0.292], ["N", "2i", 0.2286, 0.1059, 0.7134], ["H", "2i", 0.0457, 0.7537, -0.0119], ["H", "2i", 0.2027, 0.5195, 0.1206], ["H", "2i", 0.2517, 0.007, 0.8903], ["S", "2i", 0.1914, 0.2217, 0.481], ["Cl", "2i", 0.4637, 0.7237, 0.7907]], "relaxed_in": "r²SCAN+rVV10", "starting_structure": "a measured one from the Crystallography Open Database"}, "values": {"gap_slope_with_pressure_meV_per_GPa": null, "gap_slope_with_log_volume_eV": null, "least_direct_gap_slope_with_log_volume_eV": null, "hydrostatic_bulk_modulus_GPa": null}, "ground_state": {"method": "r²SCAN+rVV10", "program": "dft", "energy_above_hull_meV_per_atom": 231, "band_gap_eV": 1.26, "magnetic_order": "none"}, "notes_on_the_results": {"notes": ["Under pressure the cell's shape doesn't follow smoothly, so the numbers that follow may be far off, and don't count as results. With 2% less and more volume (steps of 0.02 in ln V), and the shape and atoms relaxed, the pressure changes by +0.38 and −0.40 GPa, which is a bulk modulus of 19.5 GPa. Each 1% of volume changes a by 0.19%, b by 0.53% and c by 0.16%, and the angles too. The r²SCAN+rVV10 gap changes by −101 meV when squeezed and by +58 meV when stretched. Those make no single slope. The squeezed side alone gives a dE/d ln V of 5.06 eV and the stretched side 2.88, and neither counts as a result. The least direct gap changes by −92 meV when squeezed and by +44 meV when stretched. Those make no single slope. The squeezed side alone gives a dE/d ln V of 4.61 eV and the stretched side 2.18, and neither counts as a result."]}, "run_times": {"this_property": ["r²SCAN+rVV10 relaxation in a fixed cell, 11 runs (26 atoms, 144 k-points): from 24 s (1 step) to 62 s (8 steps) on 16 vCPUs (AMD EPYC), summing to 8.2 min.", "r²SCAN+rVV10 single point with band energies, 3 runs (26 atoms, 36 k-points, bands at 62 k-points): 11 to 12 s each on 16 vCPUs (AMD EPYC), summing to 34 s.", "Together these used 2.3 vCPU-hours."]}}